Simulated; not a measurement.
{"property": "formation energy and charge levels of a defect in a 2D semiconductor or insulator", "host": "monolayer HfS₂ (1T)", "formula": "HfS2", "defect": "Zn on a site of Hf beside O on a site of S", "symbol": "Zn_Hf–O_S", "series": ["Atoms on a site of Hf, beside O on a site of S, in monolayer HfS₂, with what is put in changing", "Monolayers with Zn on the site of a cation beside O on the site of an anion, with the host changing"], "method": "Plane-wave PAW DFT in our DFT code, on a free-standing monolayer that repeats only in its plane, with no symmetry and no vibrations. r²SCAN+rVV10 made 85 rough relaxations in a cell of 36 sites at one k-point, from different sites, remade bonds, random moves and net spins, and from the lowest neutral shapes among 120 relaxations in a learned potential. The search had no starts from the learned potential PET-MAD. In 3,051 other cases its starts gave a neutral form over 0.1 eV (4% of a typical gap) below the other first starts' in 1.0%, and such a form of another defect in 2.4%. That test covered only neutral states. r²SCAN+rVV10 relaxed the lowest few at each charge in the main cell of 108 sites at Γ, and HSE06, which has no dispersion here, relaxed the lowest few of those, and each charge's shape at the next. r²SCAN+rVV10 also tried HSE06's lowest. rev-vdW-DF2 relaxed only r²SCAN+rVV10's lowest, or failing that HSE06's. Each of these three functionals has its own lattice, which is held. Forces were brought under 0.025 eV/Å. The charges from −2 to +2 were tried. The screened hybrid is a single point on HSE06's structure. It is r²SCAN with a share of exact exchange that follows the sheet's calculated screening, from 10% at short range to 100% at long range. Spin–orbit coupling is only in the values that name it, which are single points with any moment along the normal. Each listed charge's lowest state in the main cell was tested by our DFT code's search for lower electronic states. A charged cell is corrected to a lone defect by our own form of the dielectric-slab correction (after Komsa and others, Phys. Rev. X 4, 031044), with r²SCAN+rVV10's static polarisabilities and the far atoms' potentials. VASP 6.6.1 repeated r²SCAN+rVV10's structures as single points.", "lab_check_and_known_error": "This kind missed its lab check for levels, sites and ionisation energies, and passed it for the type of doping. The levels were measured by tunnelling in Mo and W dichalcogenides on substrates, while these sheets are free, and are themselves uncertain by 0.1 to 0.35 eV. With spin–orbit shifts added, HSE06's one-electron levels missed 21 measured depths by 0.30 eV on average (14% of the gap, against a mark of 10%), mostly by being shallower, and ordered 87% of clearly different pairs rightly. Its charge transition levels missed 12 by 0.29 eV (15%), the screened hybrid's by 0.27 (14%), and both ordered only 55% rightly. HSE06 had the measured type of doping in 24 of 26 cases, and the site, shape or spin in 10 of 14, some of them measured on thicker crystals, and two hosts' ionisation energies missed by 3% on average. Before doubtful measurements were set aside those were 25 of 29, 10 of 15 and, for three hosts, 6%. No formation energy was checked against a measurement. In r²SCAN+rVV10, and mostly in Mo and W dichalcogenides, a cell about twice as large moved formation energies and levels by 0.02 eV on average (under 1% of the mean energy or gap), though a shallow carrier's can move by 0.2. In that functional VASP repeated 49 formation energies to 0.02 eV on average (0.7% of their mean size), and 99 levels to under 0.01 eV (0.3% of the gap). In 59 cases from across this kind, a search with three times the starts found an HSE06 state that was over 0.1 eV lower (4% of a typical gap) at 10 of 195 charges, by up to 0.85 eV, though at none in a Mo or W dichalcogenide.", "definitions": "A defect counts as named while its guests stay near their sites and no other atom leaves its own by most of a bond. Other defects of the same atoms, such as swaps, weren't searched in full. Charge transition levels are thermodynamic, between the lowest shapes and spins found at each charge, and include the weakly screened energy of charging a sheet in vacuum. Of the band gaps, only the screened hybrid's and G₀W₀'s have that energy too, so a level just beyond another method's edge (a negative depth) can be inside a free sheet's gap. The screened hybrid's depths can be a few tenths of an eV too large, as its gap is mostly wider than G₀W₀'s and lacks spin–orbit coupling. A substrate or a dielectric would narrow the gap, and make donors and acceptors shallower. A carrier spreads over the cell if its mean weight on the outer half of the atoms is over 60% of that on all. A charge that is only such a carrier isn't counted, and a method that doesn't hold a charge has no value for its levels. A defect that is positive at mid-gap acts as a donor, and one that is negative as an acceptor, while a neutral one may still be a deep trap. There two charges are given where a level lies within 0.1 eV, and a neutral defect's spread carrier counts as given up. The screening length is 2π times the in-plane polarisability. One-electron levels are Kohn–Sham eigenvalues above that method's valence band, aligned by the far atoms with no charge correction. They're among the ten bands on either side of the last filled one, less those that spread over the cell. Without spin or spin–orbit coupling each holds two electrons. HSE06's solid reservoirs have r²SCAN+rVV10's cells, which are scaled to its own minimum unless they hold layers, chains or molecules. In a limit that is rich in one of the host's elements, the monolayer sets the other's, and no further compound is considered. A method in which the monolayer is unstable against its elements has no such limits. Heights count from the bent sheet, and nearest atoms are in Å from the defect's middle, with z along the normal. Moments are Hirshfeld's. A small v is a vacancy.", "notes": ["Zn_Hf–O_S(-1) ended with another shape in rev-vdW-DF2 than it started with."], "host_values": {"lattice_constants_Å": {"HSE06": [3.649], "r²SCAN+rVV10": [3.633], "rev-vdW-DF2": [3.629]}, "bonds_in_HSE06_Å": {"Hf–S": [2.55]}, "band_gap_eV": {"HSE06": 2.18, "screened hybrid": 3.05, "r²SCAN+rVV10": 1.63, "rev-vdW-DF2": 1.22, "r²SCAN+rVV10 with spin–orbit coupling": 1.56, "G₀W₀ from r²SCAN, on HSE06's structure": 3.04}, "valence_band_from_the_vacuum_eV": {"HSE06": -7.06, "screened hybrid": -7.5, "r²SCAN+rVV10": -6.71, "rev-vdW-DF2": -6.52, "r²SCAN+rVV10 with spin–orbit coupling": -6.64}, "static_screening_length_in_r²SCAN+rVV10_Å": 101.8, "carriers_trapped_by_the_perfect_sheet": {"about": "In the same cells and methods, the sheet with no defect was searched for a pair of holes or of electrons that traps itself, from joined atoms and broken bonds, and in HSE06 for a single carrier, from a few distortions. A positive depth means that they are lower trapped than in the band, and a negative one that the state is metastable. No barrier to trapping was calculated, and none of this was checked against a measurement.", "states": [{"carriers": "two holes", "structure_in_HSE06": "Of the host's atoms, these have drawn together: S–S from 3.65 to 2.09 Å. Of the host's atoms, these have drawn apart: Hf–S from 2.55 to 3.66 Å (×2). The sheet bends by 0.2 Å across the cell.", "transition": "(+2/0)", "above_the_valence_band_eV": {"HSE06": -0.27, "screened hybrid": 0.06, "r²SCAN+rVV10": -0.7}}]}, "formation_energy_eV_per_formula_unit": {"HSE06": -5.32, "r²SCAN+rVV10": -5.21, "rev-vdW-DF2": -4.72}}, "formation_energy_when_neutral_eV": {"from hcp Zn, O₂ gas, hcp Hf and α-S": {"HSE06": 3.08, "r²SCAN+rVV10": 3.05, "rev-vdW-DF2": 2.58, "r²SCAN+rVV10 in VASP": 3.09}, "on the two limits": "They are lower bounds, since a guest's own compounds with the host's elements may form first, which can raise them by several eV.", "Hf-rich, with Zn from hcp Zn and O from O₂ gas": {"HSE06": 0.42, "r²SCAN+rVV10": 0.45, "rev-vdW-DF2": 0.22}, "S-rich, with Zn from hcp Zn and O from O₂ gas": {"HSE06": -2.24, "r²SCAN+rVV10": -2.16, "rev-vdW-DF2": -2.14}}, "energy_to_part_it_into_its_two_neutral_defects_eV": {"HSE06": 0.2, "r²SCAN+rVV10": 0.15, "rev-vdW-DF2": 0.13}, "charge_with_the_Fermi_level_at_mid_gap": {"HSE06": "0 or -2", "screened hybrid": "0 or -2", "r²SCAN+rVV10": "0 or -2", "rev-vdW-DF2": "0 or -2"}, "charges_stable_within_the_gap": {"HSE06": [2, 0, -2], "screened hybrid": [2, 0, -2]}, "charge_transition_levels": [{"transition": "(+2/+1)", "caution": "Some of these results are doubtful; see the notes after them.", "from_the_vacuum_eV": {"HSE06": -6.41, "screened hybrid": -6.52, "r²SCAN+rVV10": -6.52, "r²SCAN+rVV10 with spin–orbit coupling": -6.53, "r²SCAN+rVV10 in VASP": -6.55}, "above_the_valence_band_eV": {"HSE06": 0.64, "screened hybrid": 0.97, "r²SCAN+rVV10": 0.19, "r²SCAN+rVV10 with spin–orbit coupling": 0.11}, "below_the_conduction_band_eV": {"HSE06": 1.54, "screened hybrid": 2.08, "r²SCAN+rVV10": 1.44, "r²SCAN+rVV10 with spin–orbit coupling": 1.45}, "notes_on_the_results": {"caution": ["At the charge +1 the carrier is lower when spread over the cell in r²SCAN+rVV10, where a higher state that holds it is counted. In HSE06 the charge +1 is never the lowest (negative U)."]}}, {"transition": "(+1/0)", "caution": "Some of these results are doubtful; see the notes after them.", "from_the_vacuum_eV": {"HSE06": -7.24, "screened hybrid": -7.28, "r²SCAN+rVV10": -7.19, "r²SCAN+rVV10 with spin–orbit coupling": -7.19, "r²SCAN+rVV10 in VASP": -7.18}, "above_the_valence_band_eV": {"HSE06": -0.18, "screened hybrid": 0.22, "r²SCAN+rVV10": -0.48, "r²SCAN+rVV10 with spin–orbit coupling": -0.55}, "below_the_conduction_band_eV": {"HSE06": 2.36, "screened hybrid": 2.84, "r²SCAN+rVV10": 2.1, "r²SCAN+rVV10 with spin–orbit coupling": 2.11}, "notes_on_the_results": {"caution": ["In HSE06 and the screened hybrid the perfect sheet's own level for trapped holes is deeper than this one or within 0.2 eV of it, so in this step the defect holds them little better, if at all. At the charge +1 the carrier is lower when spread over the cell in r²SCAN+rVV10, where a higher state that holds it is counted. In HSE06 the charge +1 is never the lowest (negative U)."]}}, {"transition": "(0/-1)", "caution": "Some of these results are doubtful; see the notes after them.", "from_the_vacuum_eV": {"HSE06": -5.65, "screened hybrid": -5.8, "r²SCAN+rVV10": -5.85, "rev-vdW-DF2": -5.97, "r²SCAN+rVV10 with spin–orbit coupling": -5.85, "r²SCAN+rVV10 in VASP": -5.88}, "above_the_valence_band_eV": {"HSE06": 1.41, "screened hybrid": 1.69, "r²SCAN+rVV10": 0.86, "rev-vdW-DF2": 0.55, "r²SCAN+rVV10 with spin–orbit coupling": 0.79}, "below_the_conduction_band_eV": {"HSE06": 0.77, "screened hybrid": 1.36, "r²SCAN+rVV10": 0.77, "rev-vdW-DF2": 0.67, "r²SCAN+rVV10 with spin–orbit coupling": 0.77}, "notes_on_the_results": {"caution": ["In rev-vdW-DF2 a carrier spreads over the cell, unlike in HSE06. In HSE06 the charge -1 is never the lowest (negative U)."]}}, {"transition": "(-1/-2)", "caution": "Some of these results are doubtful; see the notes after them.", "from_the_vacuum_eV": {"HSE06": -6.16, "screened hybrid": -6.19, "r²SCAN+rVV10": -6.1, "rev-vdW-DF2": -5.93, "r²SCAN+rVV10 with spin–orbit coupling": -6.1, "r²SCAN+rVV10 in VASP": -6.09}, "above_the_valence_band_eV": {"HSE06": 0.9, "screened hybrid": 1.3, "r²SCAN+rVV10": 0.61, "rev-vdW-DF2": 0.59, "r²SCAN+rVV10 with spin–orbit coupling": 0.54}, "below_the_conduction_band_eV": {"HSE06": 1.28, "screened hybrid": 1.75, "r²SCAN+rVV10": 1.02, "rev-vdW-DF2": 0.63, "r²SCAN+rVV10 with spin–orbit coupling": 1.02}, "notes_on_the_results": {"caution": ["In rev-vdW-DF2 a carrier spreads over the cell, unlike in HSE06. In HSE06 the charge -1 is never the lowest (negative U)."]}}, {"transition": "(+2/0)", "from_the_vacuum_eV": {"HSE06": -6.82, "screened hybrid": -6.9, "r²SCAN+rVV10": -6.85, "rev-vdW-DF2": -6.83, "r²SCAN+rVV10 with spin–orbit coupling": -6.86, "r²SCAN+rVV10 in VASP": -6.87}, "above_the_valence_band_eV": {"HSE06": 0.23, "screened hybrid": 0.6, "r²SCAN+rVV10": -0.15, "rev-vdW-DF2": -0.31, "r²SCAN+rVV10 with spin–orbit coupling": -0.22}, "below_the_conduction_band_eV": {"HSE06": 1.95, "screened hybrid": 2.46, "r²SCAN+rVV10": 1.77, "rev-vdW-DF2": 1.53, "r²SCAN+rVV10 with spin–orbit coupling": 1.78}}, {"transition": "(0/-2)", "from_the_vacuum_eV": {"HSE06": -5.9, "screened hybrid": -6.0, "r²SCAN+rVV10": -5.98, "rev-vdW-DF2": -5.95, "r²SCAN+rVV10 with spin–orbit coupling": -5.97, "r²SCAN+rVV10 in VASP": -5.98}, "above_the_valence_band_eV": {"HSE06": 1.15, "screened hybrid": 1.5, "r²SCAN+rVV10": 0.73, "rev-vdW-DF2": 0.57, "r²SCAN+rVV10 with spin–orbit coupling": 0.67}, "below_the_conduction_band_eV": {"HSE06": 1.03, "screened hybrid": 1.56, "r²SCAN+rVV10": 0.89, "rev-vdW-DF2": 0.65, "r²SCAN+rVV10 with spin–orbit coupling": 0.9}}], "agreement_of_the_methods": "HSE06, r²SCAN+rVV10 and rev-vdW-DF2 agree on the sign of the formation energy from the elements, and span 0.50 eV, or 16% of the largest. HSE06, screened hybrid, r²SCAN+rVV10 and rev-vdW-DF2 agree on its charge at mid-gap, though a level lies close to there. From the vacuum, the 3 functionals' (+2/+1) levels span 0.11 eV, or 5% of HSE06's gap. From the vacuum, the 3 functionals' (+1/0) levels span 0.09 eV, or 4% of HSE06's gap. From the vacuum, the 4 functionals' (0/-1) levels span 0.32 eV, or 15% of HSE06's gap. From the vacuum, the 4 functionals' (-1/-2) levels span 0.26 eV, or 12% of HSE06's gap. From the vacuum, the 4 functionals' (+2/0) levels span 0.08 eV, or 4% of HSE06's gap. From the vacuum, the 4 functionals' (0/-2) levels span 0.10 eV, or 5% of HSE06's gap.", "states": [{"charge": 2, "method": "HSE06", "net_spin_μB": 0, "structure": "One S lies 0.20 Å along the normal and 1.12 Å sideways from a site of Hf, with 2 S at 2.07 Å, 1 Zn at 2.41 Å and 2 Hf at 3.01 and 3.04 Å. From it, that site's other neighbours are 2 S at 3.74 Å. One Zn lies 1.14 Å along the normal and 0.77 Å sideways from a site of Hf, with 1 O at 2.21 Å, 3 S at 2.22 (×2) and 2.41 Å and 2 Hf at 3.11 Å. One O lies 0.92 Å inwards and 0.20 Å sideways from a site of S, with 2 Hf at 2.00 Å and 1 Zn at 2.21 Å. A site of S is empty, and around it Hf–Hf is 4.02 Å, against 3.65 Å in the perfect sheet. The sheet bends by 0.4 Å across the cell. The Zn and the O are 2.21 Å apart.", "Bader_charges_e": ["S -0.26", "Zn +0.99", "O -1.29"], "one_electron_levels_in_the_gap_eV": {"HSE06": [], "r²SCAN+rVV10 with spin–orbit coupling": ["1.47 (×2): empty"]}, "charge_correction_eV": 1.93, "nearest_atoms": ["S 0.01 -1.09 0.17", "Zn 0.00 0.81 -1.32", "O 0.00 2.35 0.26", "Hf -1.71 3.21 -0.33", "Hf 1.70 3.21 -0.33", "S 1.65 -0.94 1.42", "S -1.65 -0.95 1.40", "S -2.10 1.18 -1.93", "S 2.10 1.19 -1.93", "S 0.00 4.42 -1.86", "Hf 2.00 -3.33 0.39", "Hf -2.02 -3.34 0.39", "S -0.01 -4.18 1.67", "S 3.44 -2.20 -1.32", "S -3.46 -2.20 -1.32", "S -3.50 2.13 1.18", "S 3.49 2.14 1.19", "S -1.77 5.26 1.16", "S 1.76 5.26 1.16", "S 1.77 -5.19 -1.20", "S -1.78 -5.19 -1.20", "Hf -3.71 0.13 -0.29", "Hf 3.70 0.13 -0.28"]}, {"charge": 1, "method": "HSE06", "net_spin_μB": 1, "structure": "One S lies 1.22 Å inwards and 0.68 Å sideways from a site of S, with 1 S at 2.08 Å, 1 Zn at 2.36 Å and 2 Hf at 2.68 and 2.86 Å. One Zn lies 1.15 Å along the normal and 0.65 Å sideways from a site of Hf, with 3 S at 2.24 (×2) and 2.36 Å and 2 Hf at 3.17 Å. From it, that site's other neighbours are 2 S at 3.42 and 3.88 Å. One O lies 0.90 Å inwards and 0.18 Å sideways from a site of S, with 2 Hf at 1.99 Å. The sheet bends by 0.4 Å across the cell. The Zn and the O are 2.30 Å apart.", "largest_moments_μB": ["S 0.58", "S 0.23"], "Bader_charges_e": ["S -0.55", "Zn +1.01", "O -1.29"], "one_electron_levels_in_the_gap_eV": {"HSE06": ["1.19: down, empty, 86% on S, 13% on Hf"], "r²SCAN+rVV10 with spin–orbit coupling": ["0.46: empty"]}, "charge_correction_eV": 0.49, "nearest_atoms": ["S 0.13 -1.32 -0.21", "Zn -0.04 0.77 -1.29", "O -0.03 2.41 0.32", "Hf 1.66 3.27 -0.29", "Hf -1.73 3.26 -0.26", "S 1.55 -0.89 1.25", "S -2.15 1.25 -1.82", "S 2.04 1.30 -1.93", "Hf 1.96 -3.24 0.23", "S -2.01 -0.87 1.62", "Hf -1.99 -3.12 0.48", "S -0.05 4.49 -1.80", "S 0.03 -4.12 1.65", "S -3.49 -2.10 -1.29", "S 3.47 2.19 1.19", "S -3.55 2.27 1.27", "S 1.74 5.33 1.20", "S 3.50 -2.11 -1.43", "S -1.80 5.35 1.21", "S -1.82 -5.04 -1.17", "S 1.74 -5.15 -1.29", "Hf -3.67 0.15 -0.10", "Hf 3.64 0.18 -0.31"], "next_states_found": [{"higher_by_eV": {"HSE06": 0.06}, "net_spin_μB": 1, "structure": "One Zn lies 0.93 Å along the normal and 0.24 Å sideways from a site of Hf, with 4 S at 2.27, 2.30, 2.32 and 2.46 Å and 2 Hf at 3.48 and 3.54 Å. From it, that site's other neighbours are 1 S at 3.83 Å. One O lies 0.41 Å inwards and 0.39 Å sideways from a site of S, with 2 Hf at 1.94 Å. Around a taken site of Hf, S–S has closed from 3.56 to 3.05 Å. The two sites are 2.54 Å apart. Of the host's atoms, these have drawn together: Hf–Hf from 3.65 to 3.30 Å and S–S from 3.65 to 2.09 Å. Of the host's atoms, these have drawn apart: Hf–S from 2.55 to 3.47 Å. The sheet bends by 0.4 Å across the cell. The Zn and the O are 3.47 Å apart."}]}, {"charge": 0, "method": "HSE06", "net_spin_μB": 0, "structure": "One Zn lies 0.91 Å along the normal and 0.74 Å sideways from a site of Hf, with 4 S at 2.26, 2.30, 2.39 and 2.46 Å and 2 Hf at 3.13 Å. From it, that site's other neighbours are 1 S at 3.09 Å. One O lies 0.39 Å inwards and 0.47 Å sideways from a site of S, with 2 Hf at 1.94 Å. The two sites are 2.55 Å apart. Of the host's atoms, these have drawn together: S–S from 3.56 to 2.12 Å. The sheet bends by 0.3 Å across the cell. The Zn and the O are 3.64 Å apart.", "Bader_charges_e": ["Zn +0.95", "O -1.24"], "one_electron_levels_in_the_gap_eV": {"HSE06": [], "r²SCAN+rVV10 with spin–orbit coupling": []}, "nearest_atoms": ["Zn 0.40 -1.09 -1.02", "O -0.15 1.83 1.08", "S -1.78 -0.16 -0.66", "Hf -1.85 2.43 0.39", "Hf 1.44 2.38 0.11", "S -1.92 -1.49 0.99", "S 1.79 0.55 -1.70", "S 1.49 -1.77 1.07", "S -0.21 -3.12 -1.90", "S -0.35 3.46 -1.39", "Hf 3.38 -0.70 -0.17", "Hf 1.59 -3.88 -0.24", "S 1.60 4.56 1.45", "S -2.03 4.60 1.58", "S 3.46 -2.83 -1.62", "S 3.39 1.32 1.38", "S -3.91 1.30 1.52", "Hf -2.05 -3.93 -0.37", "Hf -0.22 5.59 0.01", "Hf -4.18 -0.78 0.06"], "next_states_found": [{"higher_by_eV": {"HSE06": 0.14}, "net_spin_μB": 0, "structure": "One Zn lies 0.68 Å along the normal and 0.41 Å sideways from a site of Hf, with 4 S at 2.33 (×2), 2.37 and 2.43 Å and 2 Hf at 3.26 and 3.33 Å. From it, that site's other neighbours are 1 S at 3.93 Å. One O lies 0.46 Å inwards and 0.43 Å sideways from a site of S, with 2 Hf at 1.94 Å. The two sites are 2.54 Å apart. Of the host's atoms, these have drawn together: Hf–Hf from 3.65 to 3.30 Å and S–S from 3.65 to 2.09 Å. Of the host's atoms, these have drawn apart: Hf–S from 2.55 to 3.47 Å. The sheet bends by 0.3 Å across the cell. The Zn and the O are 3.24 Å apart."}, {"higher_by_eV": {"HSE06": 0.16}, "net_spin_μB": 0, "structure": "One Zn lies 1.52 Å along the normal and 0.46 Å sideways from a site of Hf, with 3 S at 2.20, 2.23 and 2.37 Å and 2 Hf at 3.44 and 3.46 Å. From it, that site's other neighbours are 2 S at 3.14 and 4.16 Å. One O lies 0.74 Å inwards and 0.31 Å sideways from a site of S, with 2 Hf at 1.95 Å. The two sites are 2.55 Å apart. Of the host's atoms, these have drawn together: S–S from 3.56 to 2.12 Å. The sheet bends by 0.4 Å across the cell. The Zn and the O are 2.90 Å apart."}]}, {"charge": -1, "method": "HSE06", "net_spin_μB": 1, "structure": "One Zn lies 0.46 Å along the normal and 0.43 Å sideways from a site of Hf, with 5 S at 2.37 (×2), 2.45, 2.47 and 2.66 Å and 3 Hf at 3.23, 3.31 and 3.53 Å. One O lies 0.45 Å inwards and 0.42 Å sideways from a site of S, with 2 Hf at 1.94 Å. Around a taken site of Hf, S–S has closed from 3.56 to 2.99 Å. The two sites are 2.55 Å apart. The sheet bends by 0.2 Å across the cell. The Zn and the O are 3.21 Å apart.", "largest_moments_μB": ["S 0.44", "S 0.40"], "Bader_charges_e": ["Zn +1.00", "O -1.24"], "one_electron_levels_in_the_gap_eV": {"HSE06": ["1.21: down, empty, 86% on S, 11% on Hf"], "r²SCAN+rVV10 with spin–orbit coupling": ["0.24: empty"]}, "charge_correction_eV": 0.47, "nearest_atoms": ["Zn 0.13 -1.41 -0.54", "O -0.13 1.41 0.98", "Hf -1.80 2.00 0.20", "Hf 1.50 1.99 0.08", "S -1.86 -2.06 1.11", "S -1.88 -0.18 -1.22", "S 1.71 0.04 -1.53", "S -0.12 -3.43 -1.76", "S 1.61 -2.20 1.28", "S -0.21 3.15 -1.46", "Hf 1.64 -4.24 -0.15", "Hf 3.39 -1.10 -0.06", "S 1.65 4.18 1.44", "S -1.97 4.20 1.49", "Hf -1.96 -4.25 -0.28", "S 3.44 0.97 1.42", "S -3.82 0.97 1.47", "Hf -3.90 -1.10 -0.01", "Hf -0.16 5.21 0.00"], "next_states_found": [{"higher_by_eV": {"HSE06": 0.28}, "net_spin_μB": 1, "structure": "One Zn lies 0.70 Å along the normal and 0.27 Å sideways from a site of Hf, with 4 S at 2.35, 2.37 (×2) and 2.58 Å and 2 Hf at 3.37 and 3.40 Å. From it, that site's other neighbours are 1 S at 3.26 Å. One O lies 0.52 Å inwards and 0.43 Å sideways from a site of S, with 2 Hf at 1.94 Å. The two sites are 2.55 Å apart. Of the host's atoms, these have drawn together: Hf–Hf from 3.65 to 3.30 Å. The Zn and the O are 3.16 Å apart."}]}, {"charge": -2, "method": "HSE06", "net_spin_μB": 0, "structure": "One Zn lies 0.71 Å along the normal and 0.26 Å sideways from a site of Hf, with 4 S at 2.34, 2.38 (×2) and 2.61 Å and 2 Hf at 3.38 and 3.42 Å. From it, that site's other neighbours are 1 S at 3.23 Å. One O lies 0.53 Å inwards and 0.43 Å sideways from a site of S, with 2 Hf at 1.94 Å. The two sites are 2.54 Å apart. Of the host's atoms, these have drawn together: Hf–Hf from 3.65 to 3.30 Å. The Zn and the O are 3.16 Å apart.", "Bader_charges_e": ["Zn +1.01", "O -1.25"], "one_electron_levels_in_the_gap_eV": {"HSE06": [], "r²SCAN+rVV10 with spin–orbit coupling": []}, "charge_correction_eV": 1.9, "nearest_atoms": ["Zn -0.06 -1.36 -0.75", "O 0.06 1.36 0.86", "Hf -1.56 1.95 -0.04", "Hf 1.74 1.90 0.05", "S -1.56 -2.15 1.23", "S 0.18 -3.52 -1.62", "S -1.80 -0.01 -1.64", "S 1.89 -0.16 -1.38", "S 2.01 -2.36 1.52", "S 0.14 3.14 -1.57", "S -1.70 4.12 1.37", "S 1.90 4.12 1.41", "Hf -1.64 -4.26 -0.06", "Hf -3.41 -1.15 -0.09", "Hf 3.62 -1.21 0.12", "S 3.68 0.95 1.47", "S -3.48 0.95 1.36", "Hf 1.94 -4.28 0.05", "Hf 0.12 5.15 -0.07"]}], "lowest_neutral_shapes_of_the_search": [{"method": "r²SCAN+rVV10, roughly, in the small cell", "above_the_lowest_eV": 0.0, "net_spin_μB": 0, "structure": "One Zn lies 0.62 Å along the normal and 0.46 Å sideways from a site of Hf, with 4 S at 2.33 (×2), 2.35 and 2.41 Å and 2 Hf at 3.25 and 3.27 Å. From it, that site's other neighbours are 1 S at 3.93 Å. One O lies 0.41 Å inwards and 0.41 Å sideways from a site of S, with 2 Hf at 1.93 and 1.95 Å. The two sites are 2.54 Å apart. Of the host's atoms, these have drawn together: Hf–Hf from 3.63 to 3.28 Å and S–S from 3.63 to 2.10 Å. Of the host's atoms, these have drawn apart: Hf–S from 2.54 to 3.49 Å. The sheet bends by 0.2 Å across the cell. The Zn and the O are 3.21 Å apart."}, {"method": "r²SCAN+rVV10, roughly, in the small cell", "above_the_lowest_eV": 0.02, "net_spin_μB": 0, "structure": "One Zn lies 0.84 Å along the normal and 0.75 Å sideways from a site of Hf, with 4 S at 2.25, 2.28, 2.38 and 2.45 Å and 2 Hf at 3.09 Å. From it, that site's other neighbours are 1 S at 3.03 Å. One O lies 0.39 Å inwards and 0.45 Å sideways from a site of S, with 2 Hf at 1.95 Å. The two sites are 2.55 Å apart. Of the host's atoms, these have drawn together: S–S from 3.56 to 2.14 Å. The sheet bends by 0.2 Å across the cell. The Zn and the O are 3.58 Å apart."}, {"method": "r²SCAN+rVV10, roughly, in the small cell", "above_the_lowest_eV": 0.08, "net_spin_μB": 0, "structure": "One Zn lies 1.46 Å along the normal and 0.49 Å sideways from a site of Hf, with 3 S at 2.19, 2.21 and 2.34 Å and 2 Hf at 3.39 and 3.43 Å. From it, that site's other neighbours are 2 S at 3.05 and 4.10 Å. One O lies 0.73 Å inwards and 0.27 Å sideways from a site of S, with 2 Hf at 1.96 Å. The two sites are 2.54 Å apart. Of the host's atoms, these have drawn together: S–S from 3.56 to 2.14 Å. The sheet bends by 0.2 Å across the cell. The Zn and the O are 2.83 Å apart."}, {"method": "r²SCAN+rVV10, roughly, in the small cell", "above_the_lowest_eV": 0.9, "net_spin_μB": 0, "structure": "One Zn lies 0.26 Å along the normal and 0.25 Å sideways from a site of Hf, with 5 S at 2.41, 2.45, 2.47 (×2) and 2.51 Å and 2 Hf at 3.40 and 3.43 Å. One O lies 0.50 Å inwards and 0.38 Å sideways from a site of S, with 2 Hf at 1.94 and 1.96 Å. The two sites are 2.54 Å apart. The Zn and the O are 3.00 Å apart."}], "run_times": ["r²SCAN+rVV10 single point in our DFT code (36 atoms): 14 s on 4 vCPUs (AMD EPYC).", "r²SCAN+rVV10 rough relaxations of the search, up to eight in turn, in our DFT code, 16 runs (36 atoms): 60 to 874 s each on 4 vCPUs (AMD EPYC 9755).", "relaxations with a learned potential, and not DFT (36 atoms): 6 s on one shared H100.", "r²SCAN+rVV10 single point in our DFT code, 7 runs (108 atoms): 45 to 346 s each on 16 vCPUs (AMD EPYC, AMD EPYC 9755).", "r²SCAN+rVV10 relaxation in our DFT code, 13 runs (108 atoms): 184 to 1,058 s each on 16 vCPUs (AMD EPYC 9755, Intel Xeon 6975P-C).", "HSE06 single point in our DFT code (108 atoms): 14 s on one H200.", "HSE06 relaxation in our DFT code, 17 runs (108 atoms): 18 to 46 s each on one H100.", "HSE06 search for a lower electronic state in our DFT code, 6 runs (108 atoms): 47 to 70 s each on one H100.", "r²SCAN+rVV10 search for a lower electronic state in our DFT code, 6 runs (108 atoms): 580 to 670 s each on 16 vCPUs (AMD EPYC 9755).", "screened hybrid single point in our DFT code (108 atoms): 819 s on 16 vCPUs (AMD EPYC).", "screened hybrid single point with a search for a lower electronic state in our DFT code, 5 runs (108 atoms): 63 to 154 s each on one H100.", "rev-vdW-DF2 single point in our DFT code (108 atoms): 36 s on 16 vCPUs (AMD EPYC).", "rev-vdW-DF2 relaxation with a search for a lower electronic state in our DFT code, 5 runs (108 atoms): 214 to 1,192 s each on 16 vCPUs (AMD EPYC 9755).", "r²SCAN+rVV10 spin–orbit single point in our DFT code (108 atoms): 107 s on 32 vCPUs (AMD EPYC).", "r²SCAN+rVV10 spin–orbit single point with a search for a lower electronic state in our DFT code, 5 runs (108 atoms): 25 to 43 s each on one H100."]}